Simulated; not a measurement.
{"formula": "BaSrAs2", "space_group": "Cm", "property": "band gap", "method": {"name": "HSE06, without phonons or spin–orbit coupling, but for the values that name the coupling", "program": "dft", "known_error": "In our tests on 27 semiconductors to which it gave under 1 eV, HSE06 missed the measured gap by 0.2 eV on average."}, "notes": ["HSE06's band edges were sought on its k-mesh, at points where the ground state's bands lie at or near their edges, and where its own levels pointed to a narrower gap. So a place that symmetry doesn't fix is usually taken from those bands, and is only rough.", "The change that spin–orbit coupling makes to the gap is from HSE06 made self-consistent with it.", "Coordinates of k are in the reciprocal axes of the conventional cell."], "caution": "The crystal's structure or ground state is in some doubt; see the notes after the results.", "structure": {"cell": {"a": 11.451, "b": 4.476, "c": 4.885, "beta": 99.33}, "sites": [["Ba", "2a", 0, 0, 0], ["Sr", "2a", 0.2546, 0, 0.4731], ["As", "2a", 0.5414, 0, 0.5409], ["As", "2a", 0.7211, 0, 0.9087]], "relaxed_in": "r²SCAN+rVV10", "starting_structure": "a calculated one from the Alexandria database"}, "values": {"band_gap_eV": 0.29, "gap_type": "indirect", "valence_top_at": "zone-boundary point k = (1, 0, 0)", "conduction_bottom_at": "near k = (0.6, 0, 0.23)", "least_direct_gap_eV": 0.48, "least_direct_gap_at": "near k = (0.93, 0, −0.04)", "band_gap_with_spin_orbit_eV": 0.29, "least_direct_gap_with_spin_orbit_eV": 0.47}, "ground_state": {"method": "r²SCAN+rVV10", "program": "dft", "energy_above_hull_meV_per_atom": 88, "band_gap_eV": 0.0, "magnetic_order": "none"}, "notes_on_the_results": {"notes": ["The remaining notes are on the crystal's structure and ground state.", "Another structure of this formula, one from OQMD in space group P-62m, lies 85 meV per atom below the crystal.", "The ground state's bands, in r²SCAN+rVV10, touch or overlap only slightly, and that functional can close a real gap."]}, "run_times": {"this_property": ["HSE06 single point with band energies, 5 runs (4 atoms, 120 k-points): from 12 s (bands at 3 k-points) to 14 s (bands at 10 k-points) on 16 vCPUs (AMD EPYC), summing to 63 s.", "r²SCAN+SOC single point with band energies (4 atoms, 240 k-points, with a search for the band edges over many further k-points): 9 s on 16 vCPUs (AMD EPYC).", "HSE06+SOC single point with band energies, 3 runs (4 atoms, 120 k-points): from 69 s (bands at 2 k-points) to 1.8 min (bands at 9 k-points) on 16 vCPUs (AMD EPYC), summing to 4.3 min.", "r²SCAN single point, 2 runs (4 atoms): 6 s (90 k-points) and 15 s (360 k-points) on 4 vCPUs (Intel Xeon).", "r²SCAN single point (4 atoms, 1,875 k-points): 19 s on 16 vCPUs (Intel Xeon).", "r²SCAN single point with band energies, 3 runs (4 atoms, 192 k-points): from 12 s (bands at 16 k-points) to 24 s (bands at 266 k-points) on 4 vCPUs (Intel Xeon), summing to 50 s.", "r²SCAN single point with band energies (4 atoms, 192 k-points, bands at 1,605 k-points): 17 s on 16 vCPUs (AMD EPYC).", "Together these used 1.7 vCPU-hours."]}}